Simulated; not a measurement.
{"formula": "La2FeSi3", "space_group": "Fmmm", "property": "orbital make-up of the electronic states", "method": {"name": "r²SCAN, with Löwdin's projections of the states", "program": "our DFT code", "known_error": "In our tests on 61 crystals, our DFT code and VASP agreed within 0.05 eV on a centre and 1 point on a share nine times in ten, but another choice of orbitals often changes a share by 10 to 60% of itself, and typically moves a centre by 0.1 eV, or by 0.3 for an early metal's d and 0.7 for a metal's p."}, "notes": ["Our DFT code projects the states on free atoms' orbitals, made orthogonal by Löwdin's method, and our own script averages over energy, so counts and shares are approximate.", "A shell's centre is the mean energy of the middle 80% of its filled states, over all its element's atoms, and its marks are the means around their 10% and 90% points. Its count includes its share of the bonds, so a formally empty shell has one too.", "Energies are from the Fermi level, and states are counted down to −12 eV, or −17 for La 5d and Si 3p. A shell may have gaps between its marks, so its centre is a mean and needn't be a level. Weight in a distant band can pull a mark far out, and the centre too.", "Densities of states are of both spins, and are converged to about 5%, except beside narrow peaks and in dips. Those at the Fermi level are averaged over about 0.1 eV, so beside a steep edge they take in its tail.", "The rest of the states lies in shells that aren't named, such as most elements' outer s, or in no orbital, as between the atoms. Most metals' empty p shells aren't projected on, so their neighbours' counts and shares take in part of that weight.", "The d shell of La is wide enough to take in part of the neighbours' states, so its weight in the filled states and at the Fermi level can be too high.", "The f shell of La is empty in the free atom, so its count is mixed in from other states, and its weight in the filled states and at the Fermi level depends much on the projection.", "The remaining notes are on the crystal's structure and ground state.", "r²SCAN puts the magnetic metals Cr, Fe and Co too low in energy beside many of their compounds, so one that has been made can seem unstable, most of all where that element is among its competing phases.", "r²SCAN can give a metal moments that are too large, or that the real one lacks, and can choose the wrong order."], "structure": {"cell": {"a": 8.293, "b": 8.805, "c": 14.304}, "sites": [["La", "8f", 0.25, 0.25, 0.25], ["La", "8h", 0, 0.2466, 0], ["Fe", "8i", 0, 0, 0.3349], ["Si", "8i", 0, 0, 0.1705], ["Si", "16n", 0.2439, 0, 0.4151]], "relaxed_in": "r²SCAN", "starting_structure": "a guess, made by putting other elements into a known structure and scaling its cell"}, "values": {"filled_shells": {"La 5d": {"electrons_per_atom": 2.2, "centre_eV": -2.26, "lower_mark_eV": -7.4, "upper_mark_eV": -0.4}, "La 4f": {"electrons_per_atom": 0.2, "centre_eV": -1.55, "lower_mark_eV": -4.9, "upper_mark_eV": -0.2}, "Fe 3d": {"electrons_per_atom": 6.7, "centre_eV": -2.34, "lower_mark_eV": -3.7, "upper_mark_eV": -0.5}, "Si 3p": {"electrons_per_atom": 3.0, "centre_eV": -2.86, "lower_mark_eV": -6.9, "upper_mark_eV": -0.8}}, "states_at_the_fermi_level_per_eV_per_atom": 0.3, "mean_states_per_eV_per_atom_in_ranges_from_the_fermi_level": {"−1.5 to 0 eV": 0.71, "−0.3 to 0 eV": 0.59, "0 to 0.3 eV": 0.24, "0 to 1.5 eV": 0.53}, "shares_at_the_fermi_level_percent": {"Fe 3d": 32, "La 5d": 29, "Si 3p": 24, "La 4f": 5, "the rest": 10}, "states_at_the_fermi_level_per_eV_per_atom_of_its_element": {"La 5d": 0.26, "La 4f": 0.047, "Fe 3d": 0.59, "Si 3p": 0.15}}, "ground_state": {"method": "r²SCAN", "program": "our DFT code", "energy_above_hull_meV_per_atom": 5, "magnetic_order": "antiferromagnetic"}, "notes_on_the_results": {"notes": ["Within 1.5 eV of the Fermi level the density of states, per eV and atom and averaged over about 0.1 eV, is highest (0.87) at −0.35 eV. Within 1.5 eV of the Fermi level it is lowest (0.22) at +0.10 eV."]}, "run_times": {"this_property": ["Our DFT code, r²SCAN single point with density of states (24 atoms, 5×5×5 k-mesh, 648-point k-mesh for the density of states, spin-polarised): 1.8 min on 16 vCPUs (AMD EPYC)."]}}